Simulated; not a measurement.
{"formula": "MgNb4Ru5", "space_group": "P4/mmm", "property": "Bader charges", "method": {"name": "r²SCAN, with Bader's analysis of the density", "program": "our DFT code", "known_error": "In our tests on over 100 crystals, our DFT code's and VASP's mean charges of an element differed by 0.01 e in the median, and by about 0.3 e at most, in perchlorates, where our DFT code's match a calculation with all the electrons."}, "notes": ["Sites are numbered by element in the order of the structure's list, and are given only where an element's atoms differ by 0.05 e or more.", "A Bader charge is not an oxidation state: in a salt it's usually smaller, and in an alloy it also counts how the atoms share the space.", "Our own script averages the atoms' charges, and gives any maximum of the density on a bond between two like atoms of a non-metal or metalloid to those atoms.", "Electrons between the atoms, as in an electride, count as an atom's unless the density has a maximum there.", "The remaining notes are on the crystal's structure and ground state.", "r²SCAN can give a metal moments that are too large, or that the real one lacks, and can choose the wrong order."], "caution": "The crystal's structure or ground state is in some doubt; see the notes after the results.", "values": {"mean_charges_e": {"Mg": 1.57, "Nb": 1.19, "Ru": -1.27}, "charges_of_unlike_sites_e": {"Nb1": 1.22, "Nb2": 1.15, "Ru1": -1.13, "Ru2": -1.48, "Ru3": -1.11}, "mean_basin_volumes_Å3": {"Mg": 5.4, "Nb": 13.1, "Ru": 19.9}}, "structure": {"cell": {"a": 3.161, "c": 15.715}, "sites": [["Mg", "1a", 0, 0, 0], ["Nb", "2g", 0, 0, 0.1951], ["Nb", "2g", 0, 0, 0.3996], ["Ru", "1d", 0.5, 0.5, 0.5], ["Ru", "2h", 0.5, 0.5, 0.1073], ["Ru", "2h", 0.5, 0.5, 0.3003]], "relaxed_in": "r²SCAN", "starting_structure": "a calculated one from the Alexandria database"}, "ground_state": {"method": "r²SCAN", "program": "our DFT code", "energy_above_hull_meV_per_atom": 52, "magnetic_order": "ferromagnetic", "kind_of_order_is_decided_in_this_method": false}, "notes_on_the_results": {"notes": ["The remaining notes are on the crystal's structure and ground state.", "The magnetic order is undecided, since the lowest states are too close to rank with confidence.", "The ground state leaves out spin–orbit coupling, which is strong on Ru, and can change or remove the moments, and with them the order and any gap."]}, "run_times": {"this_property": ["Our DFT code, r²SCAN single point with Bader charges (10 atoms, 576 k-points, spin-polarised): 33 s on 16 vCPUs (AMD EPYC)."]}}